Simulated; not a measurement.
{"formula": "BaAg2S2", "space_group": "P-3m1", "property": "self-trapping of a carrier as a small polaron", "of": {"carrier": "hole"}, "method": {"name": "r²SCAN supercell at one k-point, searched from several distortions in PBEsol, with the carrier's self-interaction avoided by taking its energy from an orbital of the distorted, neutral cell and its forces from a run with a twentieth of it", "program": "VASP 6.6.1, with our DFT code for the permittivities", "known_error": "In 34 cases in oxides and halides, of which only three were free holes, it agreed with measurement on whether a carrier traps itself."}, "notes": ["A starting distortion around a single atom was calculated for S and Ag, and for no other element.", "The remaining notes are on the crystal's structure and ground state.", "A real form can lie above another if it is made at high pressure or temperature. DFT can also misrank two forms, as r²SCAN puts rutile above anatase, and hcp Co above bcc.", "r²SCAN puts Cu's and Ag's filled d levels too high, so such a compound's gap is typically 0.6 to 1.1 eV too narrow, and can close."], "caution": "The crystal's structure or ground state is in some doubt; see the notes after the results.", "values": {"trapping_energy_eV": 0.0}, "structure": {"cell": {"a": 4.385, "c": 7.241}, "sites": [["Ag", "2d", "1/3", "2/3", 0.3764], ["Ba", "1a", 0, 0, 0], ["S", "2d", "1/3", "2/3", 0.7441]], "relaxed_in": "r²SCAN", "starting_structure": "a measured one from the Crystallography Open Database"}, "ground_state": {"method": "r²SCAN", "program": "our DFT code", "energy_above_hull_meV_per_atom": 26, "magnetic_order": "none"}, "notes_on_the_results": {"notes": ["The supercell has 50 atoms, and its images lie 10.5 Å apart. In that cell, at one mean-value k-point, away from Γ, VASP relaxed two starting distortions with PBEsol, in which none bound the hole, and then the likeliest of them with r²SCAN. In r²SCAN, at that k-point, the undistorted cell's highest filled orbital is 53% on S and 46% on Ag, counting only what lies within spheres about the atoms.", "No self-trapped hole was found. From the likeliest starting structure it spread too far to count as localised in both functionals, even when the forces that it exerts on the atoms were artificially increased. So the trapping energy is given as 0. A large polaron, wider than the cell, isn't ruled out.", "The remaining notes are on the crystal's structure and ground state.", "The crystal lies 26 meV per atom above another structure of this formula, one from our own calculations in space group R-3."]}, "run_times": {"this_property": ["Our DFT code, r²SCAN single point (5 atoms, 108 k-points): 7 s on 4 vCPUs (Intel Xeon).", "Our DFT code, r²SCAN DFPT Γ-point phonons, permittivity and Born charges with their ground state (5 atoms, 240 k-points, further k-points of its own for the field's response): 23 s on 16 vCPUs (AMD EPYC).", "pydefect, finite-size charge corrections: 3 s on 4 vCPUs (Intel Xeon)."]}}